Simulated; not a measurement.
{"formula": "ZnFe2(SeO3)4", "space_group": "Pc", "property": "band gap and magnetic moments under pressure", "method": {"name": "r²SCAN+U (U = 2.5 eV on Fe), from cells of slightly less and more volume with the shape and atoms relaxed, at 0 K", "program": "dft", "known_error": "In our tests of r²SCAN on nine mostly stiff crystals without moments, the gap's dE/d ln V was on average 1.0 eV from the measured one and its dE/dP 7 meV per GPa, though a soft crystal's error per GPa can be many times that, and those tests say nothing of a magnet's slopes."}, "notes": ["The remaining notes are on the crystal's structure and ground state.", "In our tests on oxides, the gap in r²SCAN with a U missed measured ones by 0.5 eV on average, and was about as often too wide as too narrow.", "r²SCAN+U can choose the wrong magnetic order, or give one to a crystal that really has none."], "caution": "Some of these results are doubtful; see the notes after them.", "values": {"gap_slope_with_pressure_meV_per_GPa": 0.7, "gap_slope_with_log_volume_eV": -0.04, "least_direct_gap_slope_with_log_volume_eV": -0.01, "log_moment_slope_with_log_volume": 0.0, "hydrostatic_bulk_modulus_GPa": 52.8}, "structure": {"cell": {"a": 8.223, "b": 8.033, "c": 8.091, "beta": 92.26}, "sites": [["Zn", "2a", 0.0002, 0.0997, -0.0005], ["Fe", "2a", 0.1629, 0.2621, 0.4055], ["Fe", "2a", 0.6539, 0.2367, 0.8989], ["Se", "2a", 0.3408, 0.0685, 0.1081], ["Se", "2a", 0.4835, 0.4419, 0.5748], ["Se", "2a", 0.7485, 0.1798, 0.3203], ["Se", "2a", 0.9722, 0.4026, 0.7066], ["O", "2a", 0.046, 0.4688, 0.3573], ["O", "2a", 0.1431, 0.305, 0.6476], ["O", "2a", 0.175, 0.19, 0.165], ["O", "2a", 0.2235, 0.0169, 0.449], ["O", "2a", 0.3886, 0.3361, 0.4132], ["O", "2a", 0.4436, 0.215, 0.0086], ["O", "2a", 0.5855, 0.2795, 0.667], ["O", "2a", 0.6393, 0.008, 0.3497], ["O", "2a", 0.6405, 0.4711, 0.9713], ["O", "2a", 0.7981, 0.164, 0.1148], ["O", "2a", 0.8945, 0.2477, 0.8301], ["O", "2a", 0.9347, 0.1291, 0.4134]], "relaxed_in": "r²SCAN+U (U = 2.5 eV on Fe)", "starting_structure": "a calculated one from the Materials Project"}, "ground_state": {"method": "r²SCAN+U", "program": "dft", "energy_above_hull_meV_per_atom": 1, "band_gap_eV": 2.51, "magnetic_order": "antiferromagnetic"}, "notes_on_the_results": {"notes": ["With 2% less and more volume (steps of 0.02 in ln V), and the shape and atoms relaxed, in the same magnetic order, the pressure changes by +1.09 and −1.02 GPa, which is a bulk modulus of 52.8 GPa. Each 1% of volume changes a by 0.26%, b by 0.36% and c by 0.38%, and the angles too.", "The r²SCAN+U gap changes by 0 meV when squeezed and by −2 meV when stretched, so dE/d ln V is −0.04 eV and dE/dP is 0.7 meV per GPa. The two sides differ, so that slope is rough.", "The least direct gap changes by −1 meV when squeezed and by −2 meV when stretched, so its dE/d ln V is −0.01 eV and its dE/dP is 0.2 meV per GPa. The two sides differ, so that slope is rough.", "The integral of the spin density's size, which is 0.52 μB per atom, changes by 0.00% when squeezed and by 0.00% when stretched, so d ln m/d ln V is 0.00.", "A slope of under 1 eV in the volume is within the method's error, so even its sign is unsure."]}, "run_times": {"this_property": ["r²SCAN+U relaxation in a fixed cell, 9 runs (38 atoms, 90 k-points, spin-polarised): from 5.3 min (3 steps) to 12 min (7 steps) on 16 vCPUs (AMD EPYC), summing to 72 min.", "r²SCAN+U single point with band energies, 3 runs (38 atoms, 90 k-points, bands at 65 k-points, spin-polarised): 3.1 to 4.1 min each on 16 vCPUs (AMD EPYC), summing to 11 min.", "Together these used 22 vCPU-hours."]}}